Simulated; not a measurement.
{"formula": "SrCa2Te3", "space_group": "Immm", "property": "point defect", "of": {"defect": "I on Te's site", "site": ["Te", "4j", 0.5, 0, 0.1738]}, "method": {"name": "r²SCAN+rVV10 supercell at one k-point, searched from several starting structures in PBEsol, corrected for its size, and set against HSE06's band edges", "program": "VASP 6.6.1, with our DFT code for the band edges and the permittivity, and pydefect 0.10.1 for the correction"}, "notes": ["Charges from +1 to −1 were calculated, in a supercell of 48 atoms whose images lie 11.2 Å apart. There, at one mean-value k-point, away from Γ, VASP relaxed eleven defect structures with PBEsol, and then, with r²SCAN+rVV10, the best at each charge that the defect held. A relaxation stops, often at its first step in the second functional, once it is predicted to gain under 4 meV more in the first or 8 meV in the second, and that gain is counted. One that runs out of steps may have up to 50 meV left. The size correction (after Kumagai and Oba) uses a static permittivity of 11.0 to 11.6 by axis. Of two sites it is on the one that is lowest at a charge of +1, by 0.08 eV in PBEsol. Its other charges were started only there, and on another site its levels may differ.", "Only the nearest neighbours are listed, so longer bonds may be left out.", "The remaining notes are on the crystal's structure and ground state.", "The gap in r²SCAN+rVV10 is typically 20 to 30% too narrow, by our tests.", "With spin–orbit coupling a gap in r²SCAN+rVV10 is usually too narrow, so it needn't be nearer the real one than the gap without."], "caution": "Some of these results are doubtful; see the notes after them.", "values": {"host_band_gap_eV": 2.33, "stable_charges": [1, 0], "further_charges_may_be_stable": true, "transition_levels": [{"charges": "+1/0", "above_valence_band_eV": 2.29, "below_conduction_band_eV": 0.04, "kind": "shallow donor"}], "formation_energy_with_fermi_level_at_valence_band_top_eV": {"+1": -2.19, "0": 0.1}, "formation_energy_with_fermi_level_in_mid_gap_eV": -1.02, "growth_for_these_energies": {"favours_the_defect": "most", "chemical_potentials_from_elements_at_0_K_eV": {"I": -2.8, "Te": -3.85}, "in_equilibrium_with": ["the phases into which the crystal would decompose, in its place", "elemental Ca", "solid CaTe from the Materials Project", "solid SrTe from the Materials Project", "solid SrI₂ from the Materials Project"]}}, "structure": {"cell": {"a": 4.561, "b": 6.472, "c": 13.688}, "sites": [["Sr", "2a", 0, 0, 0], ["Ca", "4i", 0, 0, 0.3345], ["Te", "2d", 0.5, 0, 0.5], ["Te", "4j", 0.5, 0, 0.1738]], "relaxed_in": "r²SCAN+rVV10", "starting_structure": "a calculated one from the Alexandria database"}, "ground_state": {"method": "r²SCAN+rVV10", "program": "our DFT code", "energy_above_hull_meV_per_atom": 11, "magnetic_order": "none"}, "notes_on_the_results": {"notes": ["Aligned by the mean electrostatic potential, HSE06's valence-band top lies 0.24 eV below r²SCAN+rVV10's, and its conduction-band bottom 0.16 eV above r²SCAN+rVV10's, whose gap is 1.92 eV with the supercell's settings. These values leave out spin–orbit coupling, which narrows the ground state's gap by 0.27 eV. Unless it is said below, a deep level stays put while those edges move, so its depth changes by that edge's shift.", "The level (+1/0) is shallow: no deeper state of its electron was found by a search that began in PBEsol, and a hydrogen-like model with a calculated band mass of 0.36 free-electron masses binds it by roughly 0.039 eV.", "At a charge of +1, it has 4 Ca at 3.31 to 3.38 Å and 2 Sr at 3.42 Å, where Te had 4 Ca at 3.17 to 3.24 Å and 2 Sr at 3.30 Å.", "These energies put the crystal 11 meV per atom above its competing phases of other formulas, which is within the functional's error, so it is taken as level with them, which narrows the chemical potentials' range or fixes them.", "At a charge of −1 the extra electrons spread widely from each of the search's usual starting structures that settled in PBEsol, whose conduction band lies too low. So four distorted starting structures were relaxed again at a k-point where that band lies 0.68 eV higher. None gave a settled structure with those electrons localised in the gap. A DX centre isn't ruled out.", "I₂ is taken as no richer than at 1000 K and 1 bar, and all else is at 0 K. With the Fermi level less than 2.19 eV above the valence-band top its energy is below zero, so it would form until it had pushed the Fermi level back."], "on_the_method": {"known_error": "Twenty donors' levels were 0.15 eV from measured ones on average, but the seven deeper than 0.1 eV were 0.4 off and the worst 1.4; formation energies were 0.5 eV off for Schottky and Frenkel pairs, nearly all in halides, and a like calculation of neutral oxygen vacancies was 0.8 eV off."}}, "run_times": {"this_property": ["Our DFT code, r²SCAN single point, 2 runs (6 atoms): 6 s (48 k-points) and 11 s (192 k-points) on 4 vCPUs (AMD EPYC).", "Our DFT code, r²SCAN single point with band energies, 3 runs (6 atoms, 48 k-points): from 11 s (bands at 18 k-points) to 15 s (bands at 38 k-points) on 4 vCPUs (AMD EPYC), summing to 39 s.", "Our DFT code, HSE06 single point with band energies (6 atoms, 48 k-points, bands at 2 k-points): 47 s on 16 vCPUs (Intel Xeon).", "Our DFT code, r²SCAN single point with band energies (6 atoms, 135 k-points, bands at 4 k-points): 7 s on 4 vCPUs (Intel Xeon).", "Our DFT code, r²SCAN DFPT Γ-point phonons, permittivity and Born charges with their ground state (6 atoms, 72 k-points, further k-points of its own for the field's response): 32 s on 16 vCPUs (Intel Xeon).", "pydefect, finite-size charge corrections, 10 runs: 2 to 3 s each on 4 vCPUs (AMD EPYC), summing to 27 s.", "Its runs, timed or not, include those on the perfect crystal, and any on an element, but not those behind its hull of competing phases."]}}